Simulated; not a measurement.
{"title": "On bare amorphous Al₂O₃, CCl₄ hands one Cl to one Al atom, while the rest of it bonds to an O atom", "sort": "barrier of a ligand's transfer to an oxide", "process": "A model of a step in thermal atomic layer etching. Materials and reagents are varied systematically, so this pair needn't be a known or workable etch.", "equation": "O* + CCl₄ → O–CCl₃* + Cl*", "notation": "A star marks what is bound to the surface. Each gas is the one written molecule, though some would condense or form dimers, as those of Al and Ga do strongly.", "surface": "bare amorphous Al₂O₃. The reacting atom is one of the top Al atoms, chosen for its low coordination. It starts with 3 O as neighbours. Only paths that hand the ligand to that atom were searched.", "series": [{"series": "On oxides, CCl₄ hands one Cl to a metal atom, while the rest of it bonds to an O atom", "what_changes": "the surface", "here": "bare amorphous Al₂O₃"}, {"series": "On bare amorphous Al₂O₃, a reagent hands one Cl to one Al atom, while the rest of it bonds to an O atom", "what_changes": "the reagent", "here": "CCl₄"}], "method": {"slab": "The slab was cut from a glass that the learned potential PET-MAD-S 1.6 quenched from the melt, and that r²SCAN+rVV10 relaxed to zero stress. Its lower part is held, and carries three split water molecules. That potential placed the water, and annealed the slab, and r²SCAN+rVV10 then chose among several forms. For this record DFT relaxed all but the 52 held atoms of the slab's 99 (Al₃₆H₆O₅₇), in a periodic cell of 10.36 by 10.70 Å at 90° (1.11 nm²) that is 27.5 Å high.", "dft": "Plane-wave PAW DFT, with a cutoff of 540 eV (around which the plane waves fade out), the Γ point alone, Gaussian smearing of 0.02 eV and a dipole correction. Each gas is one molecule in a box, at the same cutoff. Structures were converged on r²SCAN+rVV10's own forces, to 0.03 eV/Å unless a doubt says otherwise, by our optimiser, in which a learned potential only chooses the next point. Each energy is then a single point with a search for lower electronic states, magnetic ones included. The values in HSE06-D3(BJ), rev-vdW-DF2 and RPBE are such single points on r²SCAN+rVV10's structures, and not those methods' own minima or saddles. RPBE has no dispersion term, so can put a state that dispersion binds, as it does a large adsorbed molecule, far too high.", "search": "Paths were searched with the potential PET-MAD (PET-MAD-S 1.6, learned from r²SCAN without spin), with D3(BJ) added. From 32 choices of reacting atoms it relaxed 188 poses with the bonds half made, tried to climb from 0 of them to saddles, and drove the bonds from 20 other starts, and found 14 paths, repeats included. The choices were of these sorts: C goes to a bridging O of the same Al atom; C goes to a bridging O that isn't bonded to that Al atom. 3 of the lowest paths were then tried in DFT. The record gives one that runs downhill from the gas if there is one, and otherwise the lowest, preferring those without side reactions. Each saddle has a negative curvature in DFT, and was followed down on both sides. A lower path, or another reaction altogether, may exist. Any barrier between the gas and the path's start wasn't searched for in DFT.", "zero_point_terms": "They are harmonic, from the vibrations of 10 atoms at and around the reacting bonds, with all the others held.", "warnings": "The optimiser's points go through the program's interface for dynamics, which can warn of a trajectory's energy whenever the search jumps to an unrelated structure. A real change of electronic state at a given structure shows against its single point, and is then listed as a doubt."}, "known_errors": ["This sort of step hasn't been checked against measurements on surfaces.", "A search with twice the effort and another seed led DFT to a highest saddle or a product over 0.1 eV lower in 8 of 28 repeated cases (by up to 1.19 eV), and to another sort of outcome in 3. On bare oxides alone, it found a lower one in 4 of 7. A finer k-mesh changed 14 cases' energies by 0.003 eV on average (0.4% of their mean size), and by at most 0.01.", "Molecules and crystals passed our check of the changes between like cases, against measured or tabulated enthalpies, which include the vibrations that these energies lack. r²SCAN+rVV10's mean errors, with their shares of the enthalpies' mean size, were 0.17 eV (5%) for 19 sublimations of halides, 0.10 eV (9%) for 13 gaseous dimers and adducts, 0.31 eV (33%) for 9 gas reactions that each exchange two to four F for Cl (half of it from InF₃ alone) and 0.33 eV (35%) for 4 reactions that form gaseous acetylacetonates. In the first two groups its values mostly lie above the enthalpies. On r²SCAN+rVV10's structures the four shares were 4, 8, 50 and 52% in HSE06-D3(BJ); 11, 10, 39 and 46% in rev-vdW-DF2; 43, 42, 41 and 53% in RPBE; 4, 5, 35 and 24% in ωB97M-V.", "Energies are electronic ones, extrapolated to no smearing, with no zero-point, thermal or entropy terms and no spin–orbit coupling. They hold for this slab and coverage, and the slab's size wasn't varied for this case.", "Products in which the halogen has also taken the site of one of the surface's O weren't sought, so the series leave out the few that turned up. "], "doubts": ["This is one patch of 1.1 nm² of one glass, whose sites differ from each other and from other patches'."], "reacting_bonds": {"site_and_mechanism": "C goes to a bridging O of the same Al atom", "bonds_to_form": ["Cl102–Al88", "C100–O71"], "bonds_to_break": ["C100–Cl102"], "bonds_free_to_break_or_stay": ["O71–Al88"]}, "outcome": "Two saddles were found on the path. The path goes by way of an ion pair: in intermediate 1, CCl₃ is held as a cation, with a Bader charge of +0.7.", "values": [{"quantity": "barrier", "definition": "The energy of saddle 1 less that of the adsorbed complex. It's the path's largest rise from a minimum to a later saddle. The path itself starts 0.12 eV above the latter, and no barrier between those two was calculated.", "eV": {"r²SCAN+rVV10": 0.5, "HSE06-D3(BJ)": 0.74, "rev-vdW-DF2": 0.46, "RPBE": 0.31}, "agreement": "The slab's 3 methods with dispersion span 0.28 eV, or 56% of r²SCAN+rVV10's value.", "zero_point_term_to_add_eV": {"r²SCAN+rVV10": -0.01}}, {"quantity": "saddle's energy from the gas", "definition": "The energy of saddle 1 less that of the reactants apart. It's negative where the saddle lies below the gas's level. Each method takes its own largest such value, among the sound states that it calculated, so in RPBE it's from the reactants apart to saddle 2.", "eV": {"r²SCAN+rVV10": -0.17, "HSE06-D3(BJ)": 0.01, "rev-vdW-DF2": -0.12, "RPBE": 0.63}, "agreement": "The slab's 3 methods with dispersion lie on both sides of zero, and span 0.18 eV, or 106% of r²SCAN+rVV10's value. RPBE, without dispersion, has the opposite sign to r²SCAN+rVV10.", "zero_point_term_to_add_eV": {"r²SCAN+rVV10": 0.01}}, {"quantity": "reverse barrier", "definition": "The energy of saddle 1 less that of the path's end. It's the largest such rise on the way back from the path's end. Each method takes its own largest such value, among the sound states that it calculated, so in rev-vdW-DF2 and RPBE it's from the path's end to saddle 2.", "eV": {"r²SCAN+rVV10": 2.32, "HSE06-D3(BJ)": 2.57, "rev-vdW-DF2": 2.08, "RPBE": 1.98}, "agreement": "The slab's 3 methods with dispersion span 0.49 eV, or 21% of r²SCAN+rVV10's value.", "zero_point_term_to_add_eV": {"r²SCAN+rVV10": -0.03}}, {"quantity": "largest rise", "definition": "Each method's own largest rise from one state to a later one, between the reactants and the products, among the states that it calculated. In r²SCAN+rVV10 it's from the adsorbed complex to saddle 1.", "eV": {"r²SCAN+rVV10": 0.5, "HSE06-D3(BJ)": 0.74, "rev-vdW-DF2": 0.46, "RPBE": 0.63}, "agreement": "The slab's 3 methods with dispersion span 0.28 eV, or 56% of r²SCAN+rVV10's value.", "zero_point_term_to_add_eV": {"r²SCAN+rVV10": -0.01}}, {"quantity": "adsorption energy", "definition": "The energy of the adsorbed complex less that of the reactants apart. It's negative where the gas binds, before it reacts. Only places near the reacting sites were searched.", "eV": {"r²SCAN+rVV10": -0.67, "HSE06-D3(BJ)": -0.72, "rev-vdW-DF2": -0.57, "RPBE": 0.32}, "agreement": "The slab's 3 methods with dispersion agree on the sign, and span 0.15 eV, or 22% of r²SCAN+rVV10's value. RPBE, without dispersion, has the opposite sign to r²SCAN+rVV10.", "zero_point_term_to_add_eV": {"r²SCAN+rVV10": 0.02}}, {"quantity": "reaction energy", "definition": "The energy of the path's end less that of the reactants apart. It's negative where the step releases energy. The product is the minimum in which this path ends, and may not be the lowest.", "eV": {"r²SCAN+rVV10": -2.5, "HSE06-D3(BJ)": -2.55, "rev-vdW-DF2": -2.19, "RPBE": -1.35}, "agreement": "The slab's 3 methods with dispersion agree on the sign, and span 0.36 eV, or 14% of r²SCAN+rVV10's value. RPBE, without dispersion, has the same sign as r²SCAN+rVV10.", "zero_point_term_to_add_eV": {"r²SCAN+rVV10": 0.04}}, {"quantity": "reaction energy to the lowest product found", "definition": "The same equation's energy, to a product that DFT relaxed from a given start, which came from a separate calculation of how this gas splits on this face. No path to that product is given. This case's series take this value. Its route or site: C goes to a bridging O of the same Al atom. In it O71 is bonded to C100, Al88 and Al89; Al88 is bonded to O82, O61, O71, O50 and O56; C100 is bonded to O71, Cl103, Cl102 and Cl104; Cl101 is bonded to Al75. In that product the ligand is mainly on another metal atom than the reacting one.", "eV": {"r²SCAN+rVV10": -3.22, "HSE06-D3(BJ)": -3.27, "rev-vdW-DF2": -2.96, "RPBE": -2.02}, "agreement": "The slab's 3 methods with dispersion agree on the sign, and span 0.31 eV, or 10% of r²SCAN+rVV10's value. RPBE, without dispersion, has the same sign as r²SCAN+rVV10."}], "rate_constants": {"about": "log₁₀ of rates in s⁻¹ over one saddle at one site, by harmonic transition-state theory. Each takes its method's energies, and r²SCAN+rVV10's quantum vibrations of the atoms that the zero-point terms cover, with those under 50 cm⁻¹ raised to that. The spread is that of the methods with dispersion. It isn't the whole error, since tunnelling, other paths, anharmonic motion and the other atoms' entropy are left out. None is given where a barrier is too low for the theory, or from a molecule that the method binds by under 3kT. They haven't been checked against measurements, and aren't rates of growth or etching.", "tables": [{"of": "From the gas over saddle 1. It's for a free site and an ideal gas at 1 Torr, and holds while adsorbed molecules mostly desorb again. None is given where they would mostly fill the site.", "rates": [{"celsius": 150, "log10_per_second": {"r²SCAN+rVV10": 2.9, "HSE06-D3(BJ)": 0.7, "rev-vdW-DF2": 2.3, "RPBE": -6.6}, "spread_in_decades": 2.2}, {"celsius": 250, "log10_per_second": {"r²SCAN+rVV10": 2.7, "HSE06-D3(BJ)": 0.9, "rev-vdW-DF2": 2.2, "RPBE": -4.9}, "spread_in_decades": 1.8}, {"celsius": 350, "log10_per_second": {"r²SCAN+rVV10": 2.6, "HSE06-D3(BJ)": 1.1, "rev-vdW-DF2": 2.2, "RPBE": -3.8}, "spread_in_decades": 1.5}]}, {"of": "From the adsorbed complex over saddle 1. The molecule can desorb instead, so this doesn't rank gases by how readily they react.", "rates": [{"celsius": 150, "log10_per_second": {"r²SCAN+rVV10": 6.8, "HSE06-D3(BJ)": 3.9, "rev-vdW-DF2": 7.3, "RPBE": null}, "spread_in_decades": 3.4}, {"celsius": 250, "log10_per_second": {"r²SCAN+rVV10": 7.9, "HSE06-D3(BJ)": 5.6, "rev-vdW-DF2": 8.3, "RPBE": null}, "spread_in_decades": 2.7}, {"celsius": 350, "log10_per_second": {"r²SCAN+rVV10": 8.7, "HSE06-D3(BJ)": 6.8, "rev-vdW-DF2": 9.0, "RPBE": null}, "spread_in_decades": 2.2}]}, {"of": "Backwards from the path's end over saddle 1.", "rates": [{"celsius": 150, "log10_per_second": {"r²SCAN+rVV10": -14.6, "HSE06-D3(BJ)": -17.5, "rev-vdW-DF2": -11.7, "RPBE": -10.4}, "spread_in_decades": 5.8}, {"celsius": 250, "log10_per_second": {"r²SCAN+rVV10": -9.3, "HSE06-D3(BJ)": -11.7, "rev-vdW-DF2": -7.0, "RPBE": -5.9}, "spread_in_decades": 4.7}, {"celsius": 350, "log10_per_second": {"r²SCAN+rVV10": -5.8, "HSE06-D3(BJ)": -7.7, "rev-vdW-DF2": -3.8, "RPBE": -2.9}, "spread_in_decades": 3.9}]}]}, "states": {"about": "All of these are r²SCAN+rVV10's, unless a key names another method. An atom's number is its place in the cell, and a bonded neighbour is any atom within about 1.3 times the sum of the covalent radii, which at a saddle can be a mere contact. Energies count from the surface before the step, with any arriving gas far away. An imaginary wavenumber is from DFT's curvature along a direction that the optimiser's model gave, so its size is a lower limit. A slab's gap and edges are those of the whole thin slab at its k-points, surface states and underside included, so they aren't the material's own. Where a molecule has no bound empty level, its LUMO is a state of its box. The dipole is the whole cell's, and is positive where its positive end is on top. A bond is called parted once it's over a fifth longer than at first, so its atoms can still be bonded neighbours.", "in_order": [{"state": "the surface before the step", "is": "a minimum", "lengths_Å": {"O71–Al88": 1.67}, "bonded_neighbours_Å": {"O71": "Al88 1.67, Al89 1.77", "Al88": "O71 1.67, O82 1.67, O61 1.76"}, "bader_charges_e": {"O71": -1.68, "Al88": 2.54}, "gap_eV": {"r²SCAN+rVV10": 4.33, "HSE06-D3(BJ)": 5.39}, "band_edges_from_the_vacuum_eV": {"r²SCAN+rVV10": {"highest_filled": -7.2, "lowest_empty": -2.87}, "HSE06-D3(BJ)": {"highest_filled": -8.03, "lowest_empty": -2.64}}, "dipole_e_Å": -0.65}, {"state": "the arriving gas", "is": "a molecule of CCl₄", "lengths_Å": {"C100–Cl102": 1.77}, "bonded_neighbours_Å": {"C100": "Cl104 1.77, Cl103 1.77, Cl102 1.77, Cl101 1.77", "Cl102": "C100 1.77"}, "bader_charges_e": {"C100": 0.54, "Cl102": -0.13}, "homo_lumo_gap_eV": {"r²SCAN+rVV10": 5.31, "HSE06-D3(BJ)": 6.55}}, {"state": "the adsorbed complex", "is": "a minimum off the path, the lowest that was found with the gas whole, which may lie at another site", "energy_eV": -0.67, "lengths_Å": {"C100–Cl102": 1.76, "Cl101–Al75": 2.67, "Cl104–Al63": 3.24}, "bonded_neighbours_Å": {"Al63": "O79 1.79, O66 1.80, O48 1.82, O52 1.85, O77 2.13", "Al75": "O90 1.70, O77 1.74, O79 1.78, O67 1.90, Cl101 2.67", "C100": "Cl102 1.76, Cl104 1.76, Cl103 1.76, Cl101 1.83", "Cl101": "C100 1.83, Al75 2.67", "Cl102": "C100 1.76", "Cl104": "C100 1.76"}, "bader_charges_e": {"Al63": 2.59, "Al75": 2.56, "C100": 0.52, "Cl101": -0.21, "Cl102": -0.1, "Cl104": -0.1, "sum over the atoms from the gas": -0.01}, "gap_eV": {"r²SCAN+rVV10": 3.82, "HSE06-D3(BJ)": 5.22}, "dipole_e_Å": -0.35, "other_bonds_since_the_reactants": "Al63–O77 and Al75–Cl101 formed"}, {"state": "the path's start", "is": "a minimum", "energy_eV": -0.55, "lengths_Å": {"Cl102–Al88": 2.58, "C100–O71": 4.25, "C100–Cl102": 1.83, "O71–Al88": 1.67}}, {"state": "saddle 1", "is": "a saddle", "energy_eV": -0.17, "lengths_Å": {"Cl102–Al88": 2.26, "C100–O71": 3.87, "C100–Cl102": 2.58, "O71–Al88": 1.7}, "angles_deg": {"C100–Cl102–Al88": 91, "O71–Al88–Cl102": 106, "Cl102–C100–O71": 55, "Al88–O71–C100": 64}, "imaginary_wavenumber_per_cm": 107, "bonded_neighbours_Å": {"O71": "Al88 1.70, Al89 1.77", "Al88": "O71 1.70, O82 1.72, O61 1.79, Cl102 2.26", "C100": "Cl104 1.66, Cl103 1.67, Cl101 1.69", "Cl102": "Al88 2.26"}, "bader_charges_e": {"O71": -1.64, "Al88": 2.56, "C100": 0.49, "Cl102": -0.66, "sum over the atoms from the gas": -0.06}, "gap_eV": {"r²SCAN+rVV10": 1.06, "HSE06-D3(BJ)": 1.96}, "dipole_e_Å": 0.09}, {"state": "intermediate 1", "is": "a minimum", "energy_eV": -0.32, "lengths_Å": {"Cl102–Al88": 2.17, "C100–O71": 3.74, "C100–Cl102": 3.56, "O71–Al88": 1.73}}, {"state": "saddle 2", "is": "a saddle", "energy_eV": -0.19, "lengths_Å": {"Cl102–Al88": 2.17, "C100–O71": 3.52, "C100–Cl102": 3.55, "O71–Al88": 1.71}, "angles_deg": {"C100–Cl102–Al88": 74, "O71–Al88–Cl102": 110, "Cl102–C100–O71": 54, "Al88–O71–C100": 79}, "imaginary_wavenumber_per_cm": 43, "bonded_neighbours_Å": {"O71": "Al88 1.71, Al89 1.76", "Al88": "O71 1.71, O82 1.76, O61 1.81, Cl102 2.17", "C100": "Cl103 1.63, Cl104 1.65, Cl101 1.67", "Cl102": "Al88 2.17"}, "bader_charges_e": {"O71": -1.64, "Al88": 2.56, "C100": 0.49, "Cl102": -0.86, "sum over the atoms from the gas": -0.13}, "gap_eV": {"r²SCAN+rVV10": 0.87, "HSE06-D3(BJ)": 1.68}, "dipole_e_Å": -0.08}, {"state": "the path's end", "is": "a minimum", "energy_eV": -2.5, "lengths_Å": {"Cl102–Al88": 2.12, "C100–O71": 1.34, "C100–Cl102": 3.88, "O71–Al88": 1.86}, "bonded_neighbours_Å": {"O71": "C100 1.34, Al88 1.86, Al89 2.22", "Al88": "O82 1.70, O61 1.78, O71 1.86, Cl102 2.12", "C100": "O71 1.34, Cl103 1.77, Cl104 1.79, Cl101 1.85", "Cl102": "Al88 2.12"}, "bader_charges_e": {"O71": -1.41, "Al88": 2.56, "C100": 1.09, "Cl102": -0.83, "sum over the atoms from the gas": -0.31}, "gap_eV": {"r²SCAN+rVV10": 4.32, "HSE06-D3(BJ)": 5.44}, "dipole_e_Å": -0.7, "other_bonds_since_the_reactants": "Al89–Cl101 formed, and O71–Al89 parted"}]}, "structures": {"about": "Positions in Å of the reacting groups and the atoms that hold them, with the vacuum along +z. The minima and saddles are r²SCAN+rVV10's. The slab is periodic in its plane, so two bonded atoms may be printed a cell apart.", "the path's start": "O61 11.06 5.57 14.81; O71 8.77 6.80 16.11; O82 11.50 8.17 15.45; Al88 10.40 6.92 15.74; Al89 7.72 5.74 15.15; C100 11.96 7.56 18.81; Cl101 12.19 7.08 20.49; Cl102 11.52 6.03 17.89; Cl103 13.46 8.20 18.16; Cl104 10.65 8.70 18.65", "saddle 1": "O61 11.08 5.54 14.87; O71 8.78 6.81 16.08; O82 11.38 8.18 15.17; Al88 10.46 6.90 15.86; Al89 7.72 5.75 15.14; C100 10.67 9.40 18.25; Cl101 10.76 9.34 19.94; Cl102 11.35 6.93 17.94; Cl103 11.92 10.13 17.42; Cl104 9.17 9.33 17.54", "saddle 2": "O61 11.08 5.55 14.85; O71 8.80 6.84 16.05; O82 11.45 8.13 15.30; Al88 10.51 6.82 16.00; Al89 7.74 5.76 15.14; C100 9.55 9.67 18.00; Cl101 10.00 9.65 19.61; Cl102 11.31 6.59 18.00; Cl103 10.63 10.04 16.84; Cl104 8.05 9.15 17.57", "the path's end": "O61 11.08 5.59 14.79; O71 8.98 6.80 16.36; O82 11.50 8.16 15.47; Al88 10.82 6.75 16.12; Al89 7.62 5.59 15.08; C100 8.30 7.19 17.44; Cl101 6.92 5.97 17.64; Cl102 11.94 5.86 17.70; Cl103 9.21 7.21 18.95; Cl104 7.57 8.82 17.23"}, "run_times": ["search for a molecule's low forms with the learned potential OrbMol-v2 (5 atoms): 11 s on 8 vCPUs (Intel Xeon).", "search for the step's paths with the learned potential PET-MAD and D3(BJ) (104 atoms): 4,232 s on 16 vCPUs (AMD EPYC).", "r²SCAN+rVV10 relaxation, with the learned potential PET-MAD choosing the steps, 9 runs (99 to 104 atoms): 30 to 76 s each on 16 vCPUs (AMD EPYC, Intel Xeon, Intel Xeon 6975P-C).", "r²SCAN+rVV10 single point, with a search for lower electronic states, 14 runs (99 to 104 atoms): 36 to 124 s each on 16 vCPUs (AMD EPYC, Intel Xeon, Intel Xeon 6975P-C).", "r²SCAN+rVV10 relaxation of a molecule in the DFT code, with the learned potential PET-MAD choosing the steps (5 atoms): 22 s on 8 vCPUs (AMD EPYC).", "r²SCAN+rVV10 single point of a molecule in the DFT code, with a search for lower electronic states (5 atoms): 18 s on 8 vCPUs (AMD EPYC).", "r²SCAN+rVV10 search for saddles and their ends in the DFT code, with the learned potential PET-MAD choosing the steps (104 atoms): 3,680 s on 16 vCPUs (Intel Xeon).", "search for the lowest product with the learned potential PET-MAD and D3(BJ) (104 atoms): 470 s on 16 vCPUs (AMD EPYC).", "rev-vdW-DF2 single point of a molecule in the DFT code, with a search for lower electronic states (5 atoms): 24 s on 8 vCPUs (AMD EPYC).", "RPBE single point of a molecule in the DFT code, with a search for lower electronic states (5 atoms): 11 s on 8 vCPUs (AMD EPYC).", "HSE06-D3(BJ) single point of a molecule in the DFT code, with a search for lower electronic states (5 atoms): 26 s on 8 vCPUs (AMD EPYC).", "rev-vdW-DF2 single point, with a search for lower electronic states, 2 runs (99 to 104 atoms): 45 to 89 s each on 16 vCPUs (Intel Xeon, Intel Xeon 6975P-C).", "RPBE single point, with a search for lower electronic states, 2 runs (99 to 104 atoms): 19 to 29 s each on 16 vCPUs (AMD EPYC, Intel Xeon 6975P-C).", "HSE06-D3(BJ) single point, with a search for lower electronic states (99 atoms): 15 s on one H200.", "rev-vdW-DF2 single points on 4 structures in the DFT code, with a search for lower electronic states (104 atoms): 152 s on 16 vCPUs (AMD EPYC).", "RPBE single points on 4 structures in the DFT code, with a search for lower electronic states (104 atoms): 248 s on 16 vCPUs (Intel Xeon).", "HSE06-D3(BJ) single points on 4 structures in the DFT code, with a search for lower electronic states (104 atoms): 464 s on 16 vCPUs (AMD EPYC).", "r²SCAN+rVV10 force constants by finite differences in the DFT code, 5 runs (99 to 104 atoms): 299 to 548 s each on 16 vCPUs (AMD EPYC, Intel Xeon).", "r²SCAN+rVV10 force constants by finite differences in the DFT code (5 atoms): 120 s on 8 vCPUs (AMD EPYC).", "HSE06-D3(BJ) single point, with a search for lower electronic states (104 atoms): 13 s on one H100."]}